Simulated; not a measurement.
{"formula": "Ba2ZnO3", "space_group": "C2/c", "property": "electronic permittivity and Born charges", "method": {"name": "HSE06 perturbation theory, with the ions held, on the structure from r²SCAN", "program": "dft", "known_error": "In our tests of HSE06 on 19 crystals without moments, the electronic permittivity was typically 2% from the measured one, and at worst 35% too low."}, "notes": ["The indices and the reflectance, at normal incidence, hold well below the gap and above the vibrations, and the polarisability is by Clausius and Mossotti's relation. A single permittivity is a mean over directions, and the single index and the reflectance follow from the mean electronic permittivity. The principal indices are listed lowest first, and the birefringence is their spread.", "Tensors have x along a and y in the plane of a and b, and a Born tensor is that of the atom at its site's listed position, with a row for each direction of the field. An element's sites are numbered in the structure's order.", "The structure's stability wasn't tested in HSE06.", "The remaining notes are on the crystal's structure and ground state.", "The gap in r²SCAN is typically 20 to 30% too narrow, by our tests."], "structure": {"cell": {"a": 5.85, "b": 11.374, "c": 12.583, "beta": 93.3}, "sites": [["Ba", "8f", 0.2336, 0.2051, 0.3474], ["Ba", "8f", 0.2409, 0.1037, 0.925], ["Zn", "8f", 0.2294, 0.4983, 0.8362], ["O", "4e", 0, 0.0031, 0.25], ["O", "4e", 0, 0.4063, 0.25], ["O", "8f", 0.1817, 0.3297, 0.8669], ["O", "8f", 0.2271, 0.0985, 0.5352]], "relaxed_in": "r²SCAN", "starting_structure": "a measured one from the Crystallography Open Database"}, "values": {"electronic_permittivity": 3.79, "refractive_index": 1.95, "principal_refractive_indices": [1.921, 1.956, 1.961], "birefringence": 0.04, "reflectance_below_the_gap": 0.103, "electronic_polarisability_Å3_per_formula_unit": 12.0, "electronic_permittivity_tensor": [[3.69, 0, 0], [0, 3.85, 0], [0, 0, 3.83]], "born_charges_e": [{"site": "Ba1", "mean": 2.7, "tensor": [[2.56, -0.05, 0.08], [-0.08, 2.71, 0.08], [0.08, 0.08, 2.83]]}, {"site": "Ba2", "mean": 2.67, "tensor": [[2.52, 0.07, -0.07], [0.05, 2.64, -0.12], [-0.07, -0.14, 2.87]]}, {"site": "Zn", "mean": 1.88, "tensor": [[1.79, -0.13, -0.05], [-0.08, 1.95, 0.04], [-0.04, -0.03, 1.88]]}, {"site": "O1", "mean": -2.36, "tensor": [[-2.66, 0, 0.28], [0, -1.98, 0], [0.18, 0, -2.43]]}, {"site": "O2", "mean": -2.35, "tensor": [[-2.4, 0, -0.22], [0, -2.18, 0], [-0.18, 0, -2.48]]}, {"site": "O3", "mean": -2.44, "tensor": [[-2.28, -0.16, 0.02], [-0.1, -2.63, 0.05], [0, 0.1, -2.4]]}, {"site": "O4", "mean": -2.46, "tensor": [[-2.07, 0.01, -0.01], [0.03, -2.59, 0.03], [0.02, 0.04, -2.72]]}]}, "ground_state": {"method": "r²SCAN", "program": "dft", "energy_above_hull_meV_per_atom": 0, "magnetic_order": "none"}, "notes_on_the_results": {"notes": ["The field's k-mesh was a little too coarse. So the response is corrected by two thirds of the change that r²SCAN shows from that mesh to a converged one, since HSE06's electronic permittivity changed by about that share in our tests. Uncorrected, its mean is 3.75."]}, "run_times": {"this_property": ["HSE06 single point (24 atoms, 9 k-points): 54 s on 16 vCPUs (Intel Xeon).", "HSE06 DFPT permittivity and Born charges with their ground state (24 atoms, 9 k-points): 20 min on 16 vCPUs (Intel Xeon).", "r²SCAN DFPT permittivity and Born charges with their ground state (24 atoms, 9 k-points): 50 s on 16 vCPUs (AMD EPYC).", "r²SCAN DFPT permittivity and Born charges with their ground state (24 atoms, 24 k-points, 96-point k-mesh for the field's response in a reduced basis): 1.8 min on one H100 GPU.", "Together these used 5.8 vCPU-hours and 1.8 min of an H100."]}}